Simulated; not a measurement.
{"formula": "La2CoO4", "space_group": "Cmce", "property": "effective masses", "method": {"name": "r²SCAN+U without spin–orbit coupling or phonons, as the bare bands' conductivity masses, averaged over each edge's carriers at 300 K", "program": "The DFT code and BoltzTraP2 26.3.1", "known_error": "We have no test on magnets, whose masses depend strongly on the functional and the U."}, "notes": ["A carrier's mass is the harmonic mean over directions.", "The distance to the next band is the least at one k-point, among the states within 0.1 eV of the edge.", "The moments are held in their order, which a real crystal may have lost at 300 K. Another order, even of nearly the same energy, can halve or double a heavy mass.", "Values are capped at 50 mₑ. A heavier mass is only rough, and the interpolation's noise can make it far too light.", "These masses can depend strongly on the U, and with the same U two codes differed by a quarter in one of our tests. Real carriers in such a crystal may hop as small polarons, which are left out.", "Coordinates of k are in the reciprocal axes of the conventional cell.", "The remaining notes are on the crystal's structure and ground state.", "In our tests on oxides, the gap in r²SCAN with a U missed measured ones by 0.5 eV on average, and was about as often too wide as too narrow.", "r²SCAN+U can choose the wrong magnetic order, or give one to a crystal that really has none."], "caution": "Some of these results are doubtful; see the notes after them.", "structure": {"cell": {"a": 5.465, "b": 12.581, "c": 5.672}, "sites": [["La", "8f", 0, 0.1379, 0.4839], ["Co", "4a", 0, 0, 0], ["O", "8e", 0.25, 0.484, 0.25], ["O", "8f", 0, 0.1814, 0.0653]], "relaxed_in": "r²SCAN+U (U = 2.3 eV on Co)", "starting_structure": "a calculated one from the Open Quantum Materials Database"}, "values": {"electron_mass_mₑ": 1.2, "electron_masses_by_direction_mₑ": {"along c": 0.78, "along a": 1.2, "along b": 3.1}, "electron_density_of_states_mass_mₑ": 1.6, "effective_density_of_conduction_states_at_300_K_per_cm3": 4.9e+19, "conduction_bottom_at": "zone-boundary point k = (0, 1, 0)", "distance_to_the_next_conduction_band_of_its_spin_eV": 0.25, "hole_mass_mₑ": 2.4, "hole_masses_by_direction_mₑ": {"along a": 0.97, "along c": 4.2, "along b": "over 50"}, "hole_density_of_states_mass_mₑ": 5.0, "effective_density_of_valence_states_at_300_K_per_cm3": 2.8e+20, "valence_top_at": "zone-boundary point k = (0, 0, 0.5)", "distance_to_the_next_valence_band_of_its_spin_eV": 0.2}, "ground_state": {"method": "r²SCAN+U", "program": "dft", "energy_above_hull_meV_per_atom": 13, "magnetic_order": "antiferromagnetic"}, "notes_on_the_results": {"notes": ["Holes, whose edge lies at the zone-boundary point k = (0, 0, 0.5): 0.97 mₑ along a, 4.19 along c and 250 along b, with a harmonic mean of 2.35. Their density-of-states mass, with all bands and valleys, is 5.04 mₑ. At the edge's own wavevector, the next band of its spin lies 0.41 eV lower. Among the states within 0.1 eV of the edge, that vertical distance falls to about 0.20 eV.", "HSE06 puts the valence top at zone-boundary point k = (0, 1, 0), so the holes' masses may differ from these."]}, "run_times": {"this_property": ["r²SCAN+U single point with band energies, 5 runs (14 atoms, 200 k-points, spin-polarised): from 17 s (bands at 86 k-points) to 33 s (bands at 320 k-points) on 16 vCPUs (AMD EPYC), summing to 2.1 min.", "BoltzTraP2, band interpolation and Boltzmann transport (14 atoms, 10 bands, 611 irreducible k-points): 9 s on 4 vCPUs (AMD EPYC).", "Together these used 35 vCPU-minutes."]}}